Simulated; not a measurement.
{"formula": "Ba3Ag4Ga4", "space_group": "Immm", "property": "optical response and colour of a metal", "method": {"name": "r²SCAN", "program": "dft", "known_error": "In our tests on 21 metals, its reflectance near 633 nm missed the measured one by 4 percentage points in the median, but by 19 to 28 in copper, TiN and AuAl₂, and in an earlier test by 38 in VN."}, "notes": ["The spectrum is that of independent particles, without local fields or spin–orbit coupling. The free electrons' damping isn't calculated, but taken as 0.1 eV. The transitions between bands are smeared by 0.1 eV, and their lifetimes, which would smooth peaks and dips, are left out.", "A reflectance is a flat surface's at normal incidence, and the colour is that of its mirror reflection in daylight. They and ε are means over polarisations. The film is free-standing and has that mean ε, and the sunlight is AM1.5G. The sphere is far smaller than the wavelength, and a value for a range is a mean over photon energy.", "r²SCAN puts the filled d bands of Ag too high, so any transitions from them begin too low, in a true metal by some tenths of an eV.", "The lowest plasmon is taken as the first energy at which ε₁ rises through zero with an ε₂ under 2, or under 5 if that zero is sharp. The strongest peak of energy loss can lie far higher. Over 8 eV ε₁ often grazes zero, so the plasmon can be many eV wide, and another zero could have counted. Its energy hasn't been tested against measurement."], "values": {"unscreened_plasma_energy_of_free_electrons_eV": 3.66, "least_unscreened_plasma_energy_over_polarisations_eV": 2.72, "polarisation_of_plasmon_and_onset": "along a", "lowest_plasmon_eV": 9.66, "interband_onset_eV": null, "reflectance_percent": {"450 nm": 58, "550 nm": 69, "633 nm": 71, "650 nm": 71}, "permittivity_at_633_nm": {"ε1": -12, "ε2": 10}, "interband_ε2": {"0.5 eV": 86, "0.75 eV": 51, "1 eV": 37, "1.25 eV": 28, "1.5 eV": 20, "2 eV": 9.4, "3 eV": 3.9, "5 eV": 4.2}, "plasmonic_quality_−ε1/ε2_at_633_nm": 1.2, "colour_CIELAB": {"L*": 86, "a*": -3, "b*": 10, "C*": 10}, "sunlight_absorbed_by_an_opaque_piece_percent": 31, "daylight_through_a_10_nm_film_percent": 43, "width_of_hyperbolic_range_eV": 0.0, "absorption_of_a_small_sphere_in_water_um2_per_um3": {"400 to 700 nm": 40, "700 to 1350 nm": 4.8}, "mean_interband_ε2_from_800_to_2500_nm": 41}, "structure": {"cell": {"a": 4.628, "b": 4.708, "c": 27.024}, "sites": [["Ba", "2a", 0, 0, 0], ["Ba", "4j", 0.5, 0, 0.3486], ["Ag", "4i", 0, 0, 0.4467], ["Ag", "4j", 0.5, 0, 0.1987], ["Ga", "4i", 0, 0, 0.2501], ["Ga", "4j", 0.5, 0, 0.1001]], "relaxed_in": "r²SCAN", "starting_structure": "a calculated one from the Alexandria database"}, "ground_state": {"method": "r²SCAN", "program": "dft", "energy_above_hull_meV_per_atom": 89, "magnetic_order": "none"}, "notes_on_the_results": {"notes": ["The free electrons' plasma energy is 3.66 eV (4.1 along a, 4.0 along b and 2.7 along c). The plasmon is given for light polarised along a, where the crystal conducts best. That polarisation's ε₁ first rises through zero at 3.94 eV, but with an ε₂ of 3.9 that is too damped to count as a plasmon. With such a loss a zero counts only if its width is under a fifth of its energy, and this one's width is 1.92 eV. The lowest zero that is sharp, or has little loss, is the plasmon at 9.66 eV.", "Up to 8 eV, the mean ε₂ of the transitions between bands has a local peak of 5.3 at 3.8 eV. For light polarised along a, the ε₂ of the transitions between bands is already over 1 at 0.3 eV, the lowest energy that is looked at, so no onset is given. A clear window, in which it stays under 1 just above the plasmon, is looked for only where the plasmon lies under 5 eV.", "At 633 nm, by axis, ε is −6.7 + 9.6i along a, −17 + 8.7i along b and −13 + 12i along c. Depending on the polarisation, it reflects 60% along a, 81% along b and 71% along c, a contrast of 21 points.", "Between 0.5 and 5 eV, a small sphere of it in water absorbs with its most prominent peak at 2.85 eV, where its cross-section for each volume is 79 μm² per μm³ and ε is −3.9 + 3.1i for the polarisation that absorbs most. The sphere's plasmon needs ε₁ near −3.5 and a small ε₂.", "From 3.25 eV to 4.49 eV, ε₁ is negative for one polarisation and positive for another, and that is the widest of several such stretches. But to count as hyperbolic it has to be larger in size than ε₂ in both, and no such range is 0.05 eV wide. Within that stretch it comes nearest at 4.24 eV, where ε is 0.92 + 4.4i along a, −0.86 + 3.9i along b and −0.36 + 6.5i along c."]}, "run_times": {"this_property": ["r²SCAN single point with independent-particle optics (11 atoms, 200 k-points, 178 bands, k·p interpolation between the k-points): 9.2 min on 4 vCPUs (Intel Xeon)."]}}